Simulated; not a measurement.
{"formula": "Sc2TiRh5B2", "space_group": "P4/mbm", "property": "plasma frequency and Fermi velocity", "method": {"name": "r²SCAN", "program": "The DFT code and BoltzTraP2 26.3.1", "known_error": "In our tests on 28 metals, its plasma frequencies missed the measured ones by 13% in the median and were mostly too high, most of all in the magnets Fe and FeSn, at 1.7 and 2.6 times the measured."}, "notes": ["BoltzTraP2 interpolated the bands from 220 irreducible k-points. The sums over the Fermi surface are at 300 K, without spin–orbit coupling. The plasma frequency is Drude's, unscreened. All electrons are taken to have one mean free path λ, which isn't calculated. Correlations that make electrons heavier are left out."], "caution": "Some of these results are doubtful; see the notes after them.", "values": {"plasma_frequency_eV": 3.33, "rms_fermi_velocity_1e5_m_per_s": 5.18, "resistivity_times_mean_free_path_1e-16_ohm_m2": 23.9, "lowest_plasma_frequency_eV": 1.13, "highest_plasma_frequency_eV": 5.55, "resistivity_times_mean_free_path_along_best_axis_1e-16_ohm_m2": 8.87, "resistivity_times_mean_free_path_along_worst_axis_1e-16_ohm_m2": 159}, "structure": {"cell": {"a": 9.279, "c": 3.109}, "sites": [["Sc", "4g", 0.1743, 0.6743, 0], ["Ti", "2a", 0, 0, 0], ["Rh", "2c", 0, 0.5, 0.5], ["Rh", "8j", 0.0712, 0.2175, 0.5], ["B", "4g", 0.3773, 0.8773, 0]], "relaxed_in": "r²SCAN", "starting_structure": "a calculated one from the Materials Cloud three-dimensional crystals database, as copied in the data set Massive Atomic Diversity"}, "ground_state": {"method": "r²SCAN", "program": "dft", "energy_above_hull_meV_per_atom": 0, "magnetic_order": "none"}, "notes_on_the_results": {"notes": ["The plasma frequency is 1.13 eV in the ab plane and 5.55 along c, with a root mean square of 3.33.", "The resistivity times λ is 159 × 10⁻¹⁶ Ω m² in the ab plane and 8.87 along c, with a harmonic mean of 23.9.", "Its free electrons move almost only along one direction. Such a metal often opens a gap by a Peierls distortion, which needs a larger cell or less symmetry than the relaxation allows."]}, "run_times": {"this_property": ["r²SCAN single point with band energies, 5 runs (20 atoms, 162 k-points): from 7 s (bands at 45 k-points) to 32 s (bands at 320 k-points) on 16 vCPUs (AMD EPYC), summing to 1.9 min.", "BoltzTraP2, band interpolation and Boltzmann transport, 3 runs (20 atoms): from 3 s (12 bands, 96 irreducible k-points) to 6 s (11 bands, 45 irreducible k-points) on 4 vCPUs (Intel Xeon), summing to 13 s.", "Together these used 31 vCPU-minutes."]}}